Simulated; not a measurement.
{"formula": "Sr2MnZrSe5", "space_group": "Cmc2_1", "property": "electric field gradients and quadrupole couplings", "method": {"name": "r²SCAN+rVV10", "program": "dft", "known_error": "In our tests on 74 crystals, none a known magnet or with a U, 83 quadrupole couplings lay typically 10% from the measured ones, but small ones can be far off, and in four salts with nearly degenerate d orbitals Fe's Mössbauer splittings were mostly 1.6 to 3 times too large."}, "notes": ["The gradients are for atoms at rest. Vzz is the tensor's principal value of largest size. A coupling is the size of eQVzz/h, for the isotope's tabulated quadrupole moment Q (Stone, IAEA, INDC(NDS)-0833, 2021). A site's number counts its element's sites in the structure's order.", "The gradients are those of the magnetic state, whose order, uneven filling of the orbitals or slight distortion can give a site a gradient or an asymmetry that the structure's symmetry forbids. Where it makes a site's atoms differ, the largest is given. An NQR line leaves out the hyperfine field of that order, which would split it.", "The remaining notes are on the crystal's structure and ground state.", "Without a U, the gap in r²SCAN+rVV10 of a compound with moments on an open d shell can be several times too narrow.", "r²SCAN+rVV10 can choose the wrong magnetic order, or give one to a crystal that really has none."], "caution": "Some of these results are doubtful; see the notes after them.", "values": {"sites": {"Sr1": {"Vzz_1e21_V_per_m2": 5.19, "asymmetry": 0.93, "isotope": "87Sr", "quadrupole_coupling_size_MHz": 38.3, "highest_NQR_line_MHz": 5.91}, "Sr2": {"Vzz_1e21_V_per_m2": 2.74, "asymmetry": 0.09, "isotope": "87Sr", "quadrupole_coupling_size_MHz": 20.2, "highest_NQR_line_MHz": 3.37}, "Mn": {"Vzz_1e21_V_per_m2": 5.0, "asymmetry": 0.62, "Vzz_axis": "towards a neighbouring Se", "isotope": "55Mn", "quadrupole_coupling_size_MHz": 39.9, "highest_NQR_line_MHz": 11.2}, "Zr": {"Vzz_1e21_V_per_m2": -6.54, "asymmetry": 0.22, "isotope": "91Zr", "quadrupole_coupling_size_MHz": 27.8, "highest_NQR_line_MHz": 8.27}, "Se1": {"Vzz_1e21_V_per_m2": 1.04, "asymmetry": 0.99}, "Se2": {"Vzz_1e21_V_per_m2": -8.94, "asymmetry": 0.6}, "Se3": {"Vzz_1e21_V_per_m2": 3.71, "asymmetry": 0.56}, "Se4": {"Vzz_1e21_V_per_m2": -2.96, "asymmetry": 0.7}, "Se5": {"Vzz_1e21_V_per_m2": 5.45, "asymmetry": 0.52}}}, "structure": {"cell": {"a": 4.069, "b": 17.805, "c": 12.866}, "sites": [["Sr", "4a", 0, 0.1062, 0], ["Sr", "4a", 0, 0.1257, 0.365], ["Mn", "4a", 0, 0.4404, 0.2364], ["Zr", "4a", 0, 0.2098, 0.6571], ["Se", "4a", 0, 0.0594, 0.6255], ["Se", "4a", 0, 0.2826, 0.0155], ["Se", "4a", 0, 0.3028, 0.3023], ["Se", "4a", 0, 0.3575, 0.6768], ["Se", "4a", 0, 0.5017, 0.4056]], "relaxed_in": "r²SCAN+rVV10", "starting_structure": "a calculated one from the Alexandria database"}, "ground_state": {"method": "r²SCAN+rVV10", "program": "dft", "energy_above_hull_meV_per_atom": 22, "magnetic_order": "antiferromagnetic"}, "notes_on_the_results": {"notes": ["By Löwdin's projections, Mn's d orbitals hold 5.40 electrons, and dxy + dx²−y² − (dxz + dyz)/2 − dz² is +0.07, with z along the axis of Vzz. These counts move charge from anions to cations, so they compare only between sites with like neighbours, and to about 0.03 electron. A positive imbalance makes Vzz more positive, but uneven p orbitals, which aren't counted, often outweigh it.", "Where the asymmetry is near 1, Vzz's sign and axis say little."]}, "run_times": {"this_property": ["r²SCAN+rVV10 single point with electric field gradients (36 atoms, 48 k-points, spin-polarised): 4.4 min on 16 vCPUs (AMD EPYC).", "r²SCAN+rVV10 single point (36 atoms, 48 k-points, spin-polarised): 5.5 min on 16 vCPUs (AMD EPYC).", "Together these used 2.6 vCPU-hours."]}}